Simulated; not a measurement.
{"formula": "MgCr2O4", "space_group": "Fd-3m", "property": "relaxed structure and ground state", "method": {"name": "r²SCAN", "program": "dft", "in_general": "The crystal is relaxed with density functional theory in a plane-wave PAW code, using r²SCAN, a meta-GGA functional, with spin. DFT starts from a learned potential's guess (PET-MAD or PET-OMat) where that lies near the starting structure, and from the starting structure too where the guess goes far. A few collinear magnetic orders are tried wherever a moment survives, and the relaxation keeps the starting symmetry unless such an order lowers it. All this is at 0 K, for perfectly ordered crystals, without zero-point energy, spin–orbit coupling, a Hubbard U or long-range dispersion forces."}, "structure": {"origin_choice": 2, "cell": {"a": 8.332}, "sites": [["Mg", "8a", 0.125, 0.125, 0.125], ["Cr", "16d", 0.5, 0.5, 0.5], ["O", "32e", 0.261, 0.261, 0.261]], "relaxed_in": "r²SCAN", "starting_structure": "a measured one from the Crystallography Open Database", "before_relaxation": {"space_group": "Fd-3m", "origin_choice": 2, "cell": {"a": 8.327}, "sites": [["Mg", "8a", 0.125, 0.125, 0.125], ["Cr", "16d", 0.5, 0.5, 0.5], ["O", "32e", 0.2589, 0.2589, 0.2589]]}}, "values": {"volume_Å3_per_atom": 10.33, "density_g_per_cm3": 4.42, "formation_energy_eV_per_atom": -2.637, "cohesive_energy_eV_per_atom": 5.5, "band_gap_eV": 2.79, "least_direct_gap_eV": 2.79, "magnetic_order": "antiferromagnetic", "net_spin_moment_μB_per_formula_unit": 0.0, "largest_atomic_spin_moment_μB": 2.41}, "measured": ["Measured at an unlisted temperature: a = 8.329 Å (Tarantino et al., IUCrJ, 2016; COD 1543900). The relaxed volume is 0.1% larger. In the measured cell, the relaxed fractional coordinates put every atom within 0.01 Å of its measured place.", "The calculation began from the structure of COD 1533115 (Ehrenberg et al., Powder Diffraction 17, 230, 2002)."], "notes_on_the_results": {"notes": ["Relaxed MgCr₂O₄: space group Fd-3m, 14 atoms in the primitive cell, 10.33 Å³ per atom, 4.42 g/cm³", "Neighbours: Mg has 4 O at 1.96 Å [MgO₄ tetrahedron]. Cr has 6 O at 2.00 Å [CrO₆ octahedron, angles 85 to 95°]. O has 1 Mg at 1.96 Å and 3 Cr at 2.00 Å. The shortest Cr–Cr distance is 2.95 Å, Mg–Cr 3.45 Å and Mg–Mg 3.61 Å.", "Formation energy: −2.637 eV per atom, from hcp Mg (space group P6_3/mmc), antiferromagnetic bcc Cr (space group Im-3m) and O₂ molecules.", "Cohesive energy: 5.50 eV per atom, from free atoms. The elements' own are Mg 1.71, Cr 3.49, O 2.84.", "Magnetism: antiferromagnetic, with no net moment. Spins are opposed in 2/3 of the Cr–Cr pairs at 2.95 Å. The spins form (210) layers 0.9 Å apart, two up and two down. The moments within atomic spheres, whose radii are about 0.4 of each atom's shortest bond and so grow with it, are Cr ±2.41 μB.", "This is the lowest state found from six collinear starts. On the structure relaxed from parallel spins, rougher runs with fewer k-points give the states these energies in meV per Cr, by the share of Cr–Cr pairs that are opposed: this order (2/3 at 2.95 Å and 1/3 at 5.11 Å), −34; 2/3 at 2.95 Å and 2/3 at 5.11 Å, −32; half at 2.95 Å and half at 5.11 Å, −24; 1/3 at 2.95 Å and 2/3 at 5.11 Å, −17.7; parallel, 0. With each relaxed and with the full k-points, this state lies 38 meV per Cr below parallel spins. The list leaves out the state without moments, which lies at +2282.", "This order strains the crystal by up to 0.4% and shifts atoms by up to 0.01 Å, which is averaged out in the structure above.", "Band gap (r²SCAN): 2.79 eV, direct. That is in the zone of the magnetic cell, which is twice as large as the crystal's primitive cell and folds its bands."]}, "run_times": {"this_calculation": ["The learned potential PET-OMat, first guess at the structure, which DFT may not use (14 atoms): 10 s on 4 vCPUs (Intel Xeon).", "r²SCAN single point, 8 runs: from 3 s (14 atoms, 4×4×4 k-mesh, light settings) to 7 s (14 atoms, 7×7×7 k-mesh, spin-polarised) on 4 vCPUs (AMD EPYC), summing to 40 s.", "r²SCAN single point (28 atoms, 150 k-points, spin-polarised): 20 s on 16 vCPUs (AMD EPYC).", "r²SCAN relaxation (14 atoms, 4×4×4 k-mesh, spin-polarised, 5 steps): 9 s on 4 vCPUs (AMD EPYC).", "r²SCAN relaxation (28 atoms, 36 k-points, spin-polarised, 5 steps): 12 s on 16 vCPUs (AMD EPYC).", "r²SCAN single point with band energies, 3 runs (28 atoms, 150 k-points, spin-polarised): from 23 s (bands at 23 k-points) to 41 s (bands at 19 k-points) on 16 vCPUs, summing to 94 s.", "Together these used 38 vCPU-minutes."]}}